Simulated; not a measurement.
{"formula": "K3V2Cl7", "space_group": "I4/mmm", "property": "effective masses", "method": {"name": "r²SCAN+U+rVV10 without spin–orbit coupling or phonons, as the bare bands' conductivity masses, averaged over each edge's carriers at 300 K", "program": "The DFT code and BoltzTraP2 26.3.1"}, "notes": ["A carrier's mass is the harmonic mean over directions.", "The distance to the next band is the least at one k-point, among the states within 0.1 eV of the edge.", "The moments are held in their order, which a real crystal may have lost at 300 K. Another order, even of nearly the same energy, can halve or double a heavy mass.", "Values are capped at 50 mₑ. A heavier mass is only rough, and the interpolation's noise can make it far too light.", "These masses can depend strongly on the U, and with the same U two codes differed by a quarter in one of our tests. Real carriers in such a crystal may hop as small polarons, which are left out.", "The remaining notes are on the crystal's structure and ground state.", "In our tests on five chlorides and bromides, the gap in r²SCAN with a U was up to 1.5 eV too narrow.", "r²SCAN+U+rVV10 can choose the wrong magnetic order, or give one to a crystal that really has none."], "caution": "Some of these results are doubtful; see the notes after them.", "structure": {"cell": {"a": 4.918, "c": 25.226}, "sites": [["K", "2a", 0, 0, 0], ["K", "4e", 0, 0, 0.1815], ["V", "4e", 0, 0, 0.4006], ["Cl", "2b", 0, 0, 0.5], ["Cl", "4e", 0, 0, 0.3028], ["Cl", "8g", 0, 0.5, 0.0961]], "relaxed_in": "r²SCAN+U+rVV10 (U = 1 eV on V)", "starting_structure": "a calculated one from the Alexandria database"}, "values": {"electron_mass_mₑ": 1.4, "electron_masses_by_direction_mₑ": {"in the ab plane": 0.95, "along c": "over 50"}, "electron_density_of_states_mass_mₑ": 3.2, "effective_density_of_conduction_states_at_300_K_per_cm3": 1.5e+20, "distance_to_the_next_conduction_band_of_its_spin_eV": 0.0, "hole_mass_mₑ": 8.6, "hole_masses_by_direction_mₑ": {"in the ab plane": 6.1, "along c": "over 50"}, "hole_density_of_states_mass_mₑ": 16, "effective_density_of_valence_states_at_300_K_per_cm3": 1.6e+21, "distance_to_the_next_valence_band_of_its_spin_eV": 0.0}, "ground_state": {"method": "r²SCAN+U+rVV10", "program": "dft", "energy_above_hull_meV_per_atom": 29, "magnetic_order": "antiferromagnetic"}, "notes_on_the_results": {"notes": ["Electrons: 0.95 mₑ in the ab plane and over 7800 along c, with a harmonic mean of 1.43. Their density-of-states mass, with all bands and valleys, is 3.24 mₑ. Two bands of one spin meet at the edge, to within 5 meV.", "Holes: 6.10 mₑ in the ab plane and 51 along c, with a harmonic mean of 8.64. Their density-of-states mass, with all bands and valleys, is 15.7 mₑ. Two bands of one spin meet at the edge, to within 5 meV.", "The magnetic cell is twice as large as the crystal's primitive cell. That folds the bands, so the next band can be the same one, brought from another wavevector."], "on_the_method": {"known_error": "We have no test on magnets or on bands as narrow as its holes', whose masses depend strongly on the functional and the U, and whose real carriers often hop as small polarons."}}, "run_times": {"this_property": ["r²SCAN+U+rVV10 single point with band energies, 6 runs (24 atoms, 72 k-points, spin-polarised): from 43 s (bands at 27 k-points) to 3.8 min (bands at 251 k-points) on 16 vCPUs (Intel Xeon), summing to 13 min.", "BoltzTraP2, band interpolation and Boltzmann transport (24 atoms, 20 bands, 403 irreducible k-points): 6 s on 4 vCPUs (Intel Xeon).", "Together these used 3.4 vCPU-hours."]}}